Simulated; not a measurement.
{"material": "amorphous Co₆₄B₂₇P₉", "nominal_atomic_percent": {"B": 27.0, "Co": 64.0, "P": 9.0}, "how_its_cells_were_made": "The learned potential PET-OMat-S 1.0 cooled 4 melts of about 100 atoms (starting temperature 2300 to 2400 K) at 63 to 67 K/ps, with its pressure corrected to DFT's, to 45% of their starting temperature, and then to 300 K in a few ps. VASP, in r²SCAN at one k-point, with collinear spin from a ferromagnetic start, then relaxed each glass's atoms and volume at 0 K. So fast a quench leaves more disorder than a real glass has, and the composition may really crystallise or unmix.", "cell": "Number 3 of 4. One cell's values scatter about the glass's.", "atoms_in_the_cell": {"B": 27, "Co": 64, "P": 9}, "structure": {"method": "A learned potential's quench, relaxed in r²SCAN by VASP.", "cubic_cell_side_angstrom": 9.783, "positions_angstrom": {"B": [[2.91, 9.29, 3.28], [4.22, 2.17, 9.04], [8.52, 6.91, 4.85], [9.1, 0.96, 9.15], [4.78, 9.03, 7.53], [2.98, 5.29, 1.77], [2.17, 7.3, 8.12], [6.6, 6.06, 0.25], [6.05, 8.19, 8.62], [4.0, 2.13, 5.8], [3.14, 9.15, 8.53], [9.57, 7.82, 0.77], [8.83, 5.05, 8.63], [3.61, 8.79, 0.44], [8.41, 8.95, 1.5], [2.32, 9.35, 1.65], [2.24, 6.01, 3.17], [0.84, 4.85, 5.83], [1.34, 0.98, 6.64], [4.38, 1.88, 1.0], [3.69, 3.88, 6.21], [3.85, 6.8, 5.37], [9.49, 2.23, 0.51], [0.2, 7.84, 4.19], [1.43, 2.33, 0.95], [8.47, 0.84, 3.43], [5.73, 4.41, 3.76]], "Co": [[1.24, 6.76, 6.41], [1.06, 1.99, 8.56], [1.54, 4.19, 2.63], [7.35, 1.22, 5.19], [7.48, 5.1, 4.6], [0.02, 1.34, 4.94], [2.21, 7.65, 4.32], [4.14, 7.44, 8.83], [4.76, 5.69, 0.88], [0.91, 6.34, 1.6], [2.41, 5.68, 9.56], [8.54, 2.9, 8.65], [8.51, 8.9, 9.18], [4.46, 8.57, 4.32], [3.2, 7.5, 1.99], [2.96, 3.51, 8.18], [5.05, 5.16, 5.51], [7.47, 6.89, 8.27], [4.52, 9.65, 1.92], [8.57, 7.38, 2.73], [0.82, 9.02, 5.76], [3.1, 3.44, 0.79], [0.48, 4.13, 0.38], [7.54, 3.49, 6.51], [0.78, 9.56, 3.28], [5.39, 7.36, 6.61], [5.18, 3.06, 7.43], [0.86, 4.52, 7.83], [5.78, 2.92, 5.1], [6.73, 4.56, 8.83], [2.63, 1.46, 2.44], [6.87, 9.38, 2.96], [5.16, 0.4, 5.88], [2.82, 0.92, 0.12], [1.9, 2.9, 6.02], [1.79, 8.08, 0.16], [6.18, 2.28, 9.59], [3.33, 5.83, 7.18], [5.25, 3.54, 2.04], [0.36, 5.91, 4.13], [2.7, 0.68, 4.96], [4.9, 1.3, 3.76], [6.92, 9.23, 7.19], [6.67, 7.89, 0.78], [0.5, 0.25, 0.85], [3.1, 8.4, 6.58], [5.08, 0.05, 9.26], [7.4, 2.91, 3.35], [9.4, 3.67, 4.67], [6.56, 7.31, 4.42], [4.33, 5.87, 3.36], [8.88, 5.68, 6.51], [0.21, 6.8, 8.67], [7.86, 3.59, 1.08], [8.98, 0.76, 7.17], [8.4, 8.93, 4.85], [1.12, 9.34, 8.1], [8.48, 5.93, 0.62], [2.56, 5.22, 4.99], [9.74, 2.18, 2.51], [3.28, 1.1, 7.46], [3.64, 3.33, 4.06], [6.7, 5.64, 2.35], [8.01, 1.03, 1.15]], "P": [[6.11, 1.47, 1.88], [9.0, 4.85, 2.57], [6.86, 1.61, 7.62], [1.57, 2.52, 3.95], [4.5, 4.9, 8.73], [6.71, 5.53, 6.76], [8.95, 8.07, 7.0], [9.62, 2.85, 6.71], [5.41, 7.61, 2.51]]}}, "density": {"method": "The volume that VASP's r²SCAN gave after the learned potential's quench.", "known_error": "Against 31 measured amorphous metals it was 3% high on average, and its root-mean-square error in a change was 9%.", "g_per_cm3": 7.7}}